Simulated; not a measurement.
{"formula": "Rb3K2NpS6", "space_group": "C2/m", "property": "relaxed structure and formation energy", "method": {"name": "r²SCAN+rVV10", "program": "dft", "known_error": "On compounds of Pa to Cm in our tests, with or without rVV10, it missed over 50 measured formation enthalpies by 0.07 to 0.08 eV per atom and 147 volumes by 2.2% on average."}, "notes": ["A learned potential took the relaxation's first steps, and DFT finished it. No distortion of lower symmetry was looked for, except any that an order of spins or orbitals brings, so the crystal may be unstable against one.", "The values with spin–orbit coupling rest on a further run, with no atom moved. All the others leave it out. With Pa to Cm we haven't tested the coupling's effect on the formation energy against measurement, and it can differ much between functionals and between programs.", "The hull is built from a list of measured and predicted phases of these elements, in the same method. Most of those were relaxed by a learned potential and then loosely by DFT, which in a few left the potential's cell as it was.", "In our tests the cohesive energies of Th to Cm missed by up to 1 eV per atom.", "A label such as Rb1 counts that element's sites, in the structure's order.", "The formation energy is relative to bcc Rb, bcc K, α-Np and orthorhombic S₈.", "Our list of phases has no other structure of this formula, so none was compared.", "Neptunium has no stable isotope, so this crystal is radioactive.", "With spin–orbit coupling a gap in r²SCAN+rVV10 is usually too narrow, so it needn't be nearer the real one than the gap without."], "caution": "Some of these results are doubtful; see the notes after them.", "structure": {"cell": {"a": 7.644, "b": 13.033, "c": 7.682, "beta": 109.12}, "sites": [["Rb", "2a", 0, 0, 0], ["Rb", "4g", 0, 0.3192, 0], ["K", "4h", 0, 0.164, 0.5], ["Np", "2d", 0, 0.5, 0.5], ["S", "4i", 0.3025, 0, 0.7039], ["S", "8j", 0.2022, 0.3632, 0.6982]], "relaxed_in": "r²SCAN+rVV10", "before_relaxation": {"source": "a calculated one from the Alexandria database", "space_group": "C2/m", "cell": {"a": 7.78, "b": 13.337, "c": 7.828, "beta": 109.67}, "sites": [["Rb", "2a", 0, 0, 0], ["Rb", "4g", 0, 0.3262, 0], ["K", "4h", 0, 0.1656, 0.5], ["Np", "2d", 0, 0.5, 0.5], ["S", "4i", 0.3025, 0, 0.697], ["S", "8j", 0.2001, 0.3654, 0.6984]]}}, "values": {"formation_energy_eV_per_atom": -1.313, "energy_above_hull_meV_per_atom": 123, "cohesive_energy_eV_per_atom": 3.62, "band_gap_eV": 0.59, "gap_is_direct": true, "least_direct_gap_eV": 0.59, "density_g_per_cm3": 3.51, "volume_Å3_per_atom": 30.13, "magnetic_order": "none", "formation_energy_with_spin_orbit_eV_per_atom": -1.336, "band_gap_with_spin_orbit_eV": 0.43, "least_direct_gap_with_spin_orbit_eV": 0.44, "dimensions_of_bonding": 3, "is_polar": false, "nearest_neighbours_Å": {"Np–S": 2.51, "K–S": 3.15, "Rb–S": 3.21}, "neighbours": {"Rb1": "6 S (4 at 3.21 and 2 at 3.74 Å) [RbS₆ octahedron, uneven bonds, angles 68 to 112°]", "Rb2": "6 S (2 at 3.23, 2 at 3.28 and 2 at 3.57 Å) [RbS₆ octahedron, uneven bonds, angles 66 to 103°]", "K": "6 S (4 at 3.15 and 2 at 3.16 Å)", "Np": "6 S (2 at 2.51 and 4 at 2.52 Å) [NpS₆ octahedron]", "S1": "1 Np at 2.51 Å, 2 K at 3.16 Å and 3 Rb (2 at 3.28 and 1 at 3.74 Å)", "S2": "1 Np at 2.52 Å, 2 K at 3.15 Å and 3 Rb (1 at 3.21, 1 at 3.23 and 1 at 3.57 Å)"}, "lowest_mixture_of_other_formulas": [{"formula": "Rb2S2", "space_group": "P-62m", "share_of_atoms": 0.5, "formation_energy_eV_per_atom": -1.103, "structure_is_from": "the Materials Project"}, {"formula": "K2NpS3", "space_group": "C2/m", "share_of_atoms": 0.5, "formation_energy_eV_per_atom": -1.769, "structure_is_from": "Alexandria"}], "energy_above_that_mixture_meV_per_atom": 123}, "notes_on_the_results": {"notes": ["With a gap as narrow as this crystal's, r²SCAN+rVV10 can put the wrong valley lowest, as it does in Ge.", "No moments survive from a start with parallel spins. The first, coarse run had moments, which died in the relaxation.", "The band gap is direct, at the zone-boundary point k = (0, 1, 0.5). Here k is in the reciprocal axes of the conventional cell.", "Spin–orbit coupling changes the gap by at most a third, and on average narrows the direct gaps by under a third of the least one, so the bands are taken not to be inverted by it.", "At its size, the gap in r²SCAN+rVV10 is typically 20 to 40% too narrow, by our tests, and can be under half the real one."]}, "run_times": {"relaxation_and_ground_state": ["The learned potential PET-OMat, first guess at the structure, which DFT may not use (12 atoms): 7 s on 4 vCPUs (AMD EPYC).", "r²SCAN+rVV10 single point, 2 runs (12 atoms): 59 s (32 k-points) and 79 s (3×3×3 k-mesh, spin-polarised) on 4 vCPUs (Intel Xeon).", "r²SCAN+rVV10 single point, 3 runs (12 atoms): from 24 s (96 k-points) to 64 s (3×3×3 k-mesh, spin-polarised) on 16 vCPUs (Intel Xeon), summing to 1.9 min.", "r²SCAN+rVV10 relaxation, 2 runs (12 atoms, 96 k-points, spin-polarised, 6 steps): 3.0 to 3.2 min each on 16 vCPUs (Intel Xeon).", "r²SCAN+rVV10 single point with band energies, 2 runs (12 atoms, 4×4×4 k-mesh): 18 s (bands at 24 k-points) and 21 s (bands at 95 k-points) on 16 vCPUs (Intel Xeon).", "r²SCAN+rVV10+SOC single point with band energies, 2 runs (12 atoms, 32 k-points): 84 s (bands at 10 k-points) and 12 min (with a search for the band edges over many further k-points) on 16 vCPUs (Intel Xeon).", "Together these used 6.2 vCPU-hours."]}}